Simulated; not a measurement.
{"material": "AuZn on 6H-SiC(000-1)", "family": "contacts to silicon carbide", "design": {"semiconductor": "6H-SiC", "face": "(000-1)", "contact": "AuZn"}, "name": "AuZn on 6H-SiC(000-1)", "semiconductor": "6H-SiC", "semiconductor_face": "(000-1)", "contact": "AuZn", "contact_structure": "relaxed from COD 1510322", "contact_space_group": "Pm-3m", "spin": "none, so any magnetic order is left out", "terminating_element": null, "segregated_element": null, "method": "Periodic cells of alternating semiconductor and contact, each with two interfaces and its own orientation of the contact, which takes the strain. The learned potential PET-MAD chose each cell's endings and arrangement. Our DFT code then relaxed all but the semiconductor's middle in r²SCAN (PAW, 480 eV). That build's own runs of the bulk crystals set its energies and levels against tables of the crystals' lattices, energies of formation and HSE06 band edges. Those tables and the comparison with measurements were made beforehand, with older builds of our DFT code. The potential searched cells 2 and 3 twice, on slabs with 6 and with 12 Å of the contact, and the first structure was kept unless the second was over 0.02 J/m² lower by that potential. A barrier joins r²SCAN's Fermi level to the bulk's HSE06 band edges through the electrostatic potential in that middle, with spin–orbit coupling in the valence edge. It is the named face's, and the interface energy is the mean of that face's and the opposite one's. The interface energy is against the bulk semiconductor and the strained contact, whose strain energy is the learned potential's, at the chemical potentials given, which are in the middle of any range that is left free, and against the pure element for any added atoms. That with no reservoir has each cell at the potentials that favour it least, of those that the two crystals allow. A relaxation has settled once its forces are under 0.12 eV/Å and the next step promises under 0.03 eV, or once they are under 0.35 eV/Å and two steps have gained under 0.03 eV.", "check_against_measurements": {"summary": "This method failed its comparison with measurements on such contacts. Against 8 published barriers of cleanly laid or reacted contacts on bare 6H-SiC, it was 0.39 eV off (root mean square), and 0.18 eV too high on average. Seven more, on oxygen-covered 3C-SiC, were 0.71 eV too low. Over all 15, the difference between two contacts was 0.51 eV off, which is worse than the 0.41 eV of predicting none, and had the right sign in only 12 of 23 pairs that differ by 0.2 eV or more. Most compounds, and interface energies, are unchecked. The calculated gaps are 0.11 to 0.14 eV under the measured ones in Hara's thesis (Kyoto University). So these values are this method's, and aren't known to be a real contact's.", "properties": {}}, "notes": ["on this polar face the barrier is rough, as the potential's slope in the semiconductor's middle is followed in a straight line to the face", "every interface is clean and at 0 K; the search lets the outer 3 to 4 Å of each crystal mix, which for a reactive metal can take up most or all of the contact, as that may be only 11 Å thick", "the search is short and can miss the lowest arrangement, and the barriers have no image lowering or band bending", "the k-mesh is shifted to leave out the zone's centre, so states at a band's very edge aren't sampled; a negative barrier means that the Fermi level lies in the band, and its size is rough", "VASP supplied the band edges' small steps from the k-mesh to the true extrema, and the spin–orbit shift", "the search could add or remove outer atoms, so the element that meets the contact needn't be the one that usually ends this face"], "caution": "Some of these results are doubtful; see the notes after them.", "electron_barrier_eV": 2.44, "hole_barrier_eV": 0.47, "hse06_band_gap_eV": 2.91, "interface_energy_J_per_m2": 1.57, "interface_energy_with_no_reservoir_J_per_m2": 1.68, "values_are": "means over the cells", "cells_without_a_result": 0, "barrier_standard_error_eV": 0.23, "barrier_standard_error_is": "from these cells' scatter", "chemical_potentials_against_the_elements_eV": {"Si": -0.36, "C": -0.36, "Au": -0.22, "Zn": -0.22}, "cells": [{"contact_face": "(110)", "contact_strains_percent": [6.9, -4.2], "area_angstrom2": 57.4, "formula": "C63Au27Si63Zn28", "electron_barrier_eV": 2.68, "hole_barrier_eV": 0.23, "interface_energy_J_per_m2": 1.63, "rough_electron_barrier_at_the_opposite_face_eV": 1.2, "k_mesh": [6, 4, 1], "largest_force_eV_per_angstrom": 0.088, "relaxation_settled": true, "thickest_mixed_layer_angstrom": 0.0, "contact_atoms": 55, "contact_atoms_over_3.6_angstrom_from_the_semiconductors": 40, "structure_from_the_learned_potential": {"lattice_angstrom": [[4.615, 2.664, 0.0], [-7.692, 7.993, 0.0], [5.173, -3.493, 38.409]], "species": ["Zn", "Zn", "Au", "Zn", "Au", "Zn", "Au", "Au", "Au", "Au", "Au", "Au", "Zn", "Zn", "Zn", "Zn", "Si", "Si", "Si", "Si", "Si", "Si", "Si", "C", "C", "C", "C", "C", "C", "C", "Si", "Si", "Si", "Si", "Si", "Si", "Si", "C", "C", "C", "C", "C", "C", "C", "Si", "Si", "Si", "Si", "Si", "Si", "Si", "C", "C", "C", "C", "C", "C", "C", "Si", "Si", "Si", "Si", "Si", "Si", "Si", "C", "C", "C", "C", "C", "C", "C", "Si", "Si", "Si", "Si", "Si", "Si", "Si", "C", "C", "C", "C", "C", "C", "C", "Si", "Si", "Si", "Si", "Si", "Si", "Si", "C", "C", "C", "C", "C", "C", "C", "Si", "Si", "Si", "Si", "Si", "Si", "Si", "C", "C", "C", "C", "C", "C", "C", "Si", "Si", "Si", "Si", "Si", "Si", "Si", "C", "C", "C", "C", "C", "C", "C", "Si", "Si", "Si", "Si", "Si", "Si", "Si", "C", "C", "C", "C", "C", "C", "C", "Zn", "Zn", "Zn", "Zn", "Au", "Au", "Au", "Au", "Au", "Au", "Zn", "Zn", "Zn", "Au", "Zn", "Au", "Zn", "Au", "Zn", "Au", "Zn", "Au", "Zn", "Au", "Zn", "Au", "Zn", "Au", "Zn", "Au", "Zn", "Au", "Zn", "Au", "Zn", "Au", "Zn", "Au", "Zn"], "cartesian_positions_angstrom": [[-1.19, 1.643, -15.112], [-2.106, 7.037, -15.119], [-4.633, 5.997, -15.125], [-5.541, 8.565, -14.991], [1.102, 3.078, -15.175], [0.651, 5.836, -15.045], [-1.601, 4.362, -15.203], [-3.116, 9.692, -14.902], [1.863, 4.53, -12.848], [0.206, 1.342, -12.86], [-3.33, 7.544, -12.826], [-0.369, 7.073, -12.832], [2.918, 1.941, -12.783], [-6.034, 6.985, -12.795], [-2.559, 5.109, -12.793], [-0.553, 3.783, -12.802], [1.567, 4.452, -10.417], [-1.556, 4.453, -10.435], [0.023, 1.739, -10.403], [-0.019, 7.105, -10.405], [-3.102, 7.133, -10.389], [3.076, 1.781, -10.375], [-6.15, 7.106, -10.379], [0.008, 3.548, -9.815], [-3.082, 3.558, -9.779], [-1.557, 6.222, -9.77], [3.086, 3.561, -9.747], [-4.613, 6.211, -9.751], [-3.076, 8.895, -9.734], [-6.141, 8.877, -9.729], [0.001, 3.553, -7.897], [-3.075, 3.556, -7.883], [3.081, 3.556, -7.864], [-1.542, 6.218, -7.875], [-4.612, 6.216, -7.863], [-3.076, 8.884, -7.853], [-6.151, 8.881, -7.853], [0.001, 5.327, -7.267], [-1.535, 2.672, -7.261], [1.536, 2.671, -7.253], [-3.074, 5.326, -7.25], [-1.536, 7.991, -7.245], [-4.613, 7.99, -7.237], [4.615, 2.667, -7.236], [-4.613, 7.994, -5.344], [-3.074, 5.328, -5.352], [-1.536, 7.992, -5.348], [-1.537, 2.669, -5.358], [0.001, 5.328, -5.359], [0.0, 0.003, -5.344], [1.537, 2.669, -5.352], [1.54, 0.892, -4.719], [-4.613, 6.216, -4.719], [-3.074, 8.882, -4.717], [-3.077, 3.551, -4.724], [-1.536, 6.215, -4.722], [3.076, 3.557, -4.722], [-0.001, 3.554, -4.723], [1.538, 0.888, -2.831], [-4.615, 6.217, -2.831], [-3.077, 8.882, -2.831], [-3.077, 3.553, -2.831], [-1.538, 6.217, -2.831], [3.077, 3.553, -2.831], [0.0, 3.553, -2.831], [0.0, 1.776, -2.204], [-6.153, 7.105, -2.204], [-4.615, 9.77, -2.204], [0.0, 7.105, -2.204], [-3.077, 7.105, -2.204], [1.538, 4.441, -2.204], [-1.538, 4.441, -2.204], [0.0, 1.776, -0.317], [-6.153, 7.105, -0.317], [-4.615, 9.77, -0.317], [0.0, 7.105, -0.317], [-3.077, 7.105, -0.317], [1.538, 4.441, -0.317], [-1.538, 4.441, -0.317], [-4.615, 7.993, 0.307], [-3.077, 5.329, 0.307], [-1.538, 7.993, 0.307], [-1.538, 2.664, 0.307], [0.0, 5.329, 0.307], [0.0, 0.0, 0.307], [1.538, 2.664, 0.307], [-4.615, 7.993, 2.2], [-3.077, 5.329, 2.2], [-1.538, 7.993, 2.2], [-1.538, 2.664, 2.2], [0.0, 5.329, 2.2], [0.0, 0.0, 2.2], [1.538, 2.664, 2.2], [0.0, 1.776, 2.831], [-6.153, 7.105, 2.831], [-4.615, 9.77, 2.831], [0.0, 7.105, 2.831], [-3.077, 7.105, 2.831], [1.538, 4.441, 2.831], [-1.538, 4.441, 2.831], [-0.001, 1.772, 4.732], [-6.153, 7.104, 4.73], [-4.615, 9.767, 4.732], [0.001, 7.103, 4.729], [-3.077, 7.104, 4.729], [1.538, 4.438, 4.732], [-1.538, 4.438, 4.729], [1.538, 0.886, 5.349], [-4.615, 6.215, 5.346], [-3.076, 8.88, 5.348], [-3.076, 3.55, 5.347], [-1.539, 6.215, 5.343], [3.075, 3.548, 5.352], [-0.0, 3.548, 5.348], [-1.54, 6.212, 7.248], [-4.616, 6.216, 7.253], [-3.079, 3.548, 7.256], [-0.003, 3.545, 7.258], [-3.076, 8.879, 7.257], [1.538, 0.887, 7.26], [3.077, 3.548, 7.263], [-0.005, 5.322, 7.85], [-3.079, 5.327, 7.853], [-1.537, 7.986, 7.854], [-4.615, 7.993, 7.857], [-1.543, 2.66, 7.865], [-7.688, 7.988, 7.865], [1.536, 2.663, 7.869], [-0.006, 5.316, 9.773], [-3.077, 5.324, 9.782], [-1.535, 7.985, 9.783], [-4.609, 8.001, 9.784], [-1.548, 2.661, 9.795], [-7.678, 7.984, 9.798], [1.532, 2.664, 9.804], [-3.094, 3.547, 10.338], [-4.614, 6.224, 10.337], [-1.538, 6.202, 10.351], [3.082, 3.545, 10.35], [-0.011, 3.55, 10.361], [-3.064, 8.87, 10.353], [1.547, 0.892, 10.362], [-3.362, 3.73, 12.279], [-0.221, 3.54, 12.331], [-2.936, 8.645, 12.325], [1.659, 1.023, 12.336], [3.358, 3.518, 12.484], [-4.732, 6.282, 12.5], [-1.522, 6.104, 12.548], [-4.383, 9.102, 14.425], [0.406, 2.224, 14.465], [-2.218, 3.904, 14.535], [0.127, 5.163, 14.52], [-6.598, 7.545, 14.515], [-3.289, 6.46, 14.659], [-0.992, 7.724, 14.817], [2.526, 3.839, 14.837], [1.067, 4.342, 16.962], [-1.177, 2.946, 16.902], [-0.35, 0.308, 16.735], [1.89, 1.726, 16.69], [-1.591, 5.696, 16.788], [-3.867, 4.39, 16.747], [-4.975, 7.077, 16.732], [-2.672, 8.337, 16.807], [0.517, 2.244, 18.991], [2.749, 3.73, 19.009], [-4.356, 9.03, 18.876], [-6.546, 7.505, 18.861], [-2.748, 3.701, 19.111], [-0.382, 4.901, 19.161], [-0.903, 7.593, 18.907], [-3.299, 6.411, 18.872], [-0.199, 0.274, 21.052], [2.045, 1.7, 21.167], [-5.014, 6.959, 21.034], [-2.68, 8.245, 20.917], [1.298, 4.366, 21.269], [-1.02, 2.999, 21.168], [-2.014, 5.574, 21.246], [-4.306, 4.249, 21.283]]}, "structure_relaxed_in_r2scan": {"lattice_angstrom": [[4.615, 2.664, 0.0], [-7.692, 7.993, 0.0], [5.163, -3.495, 38.415]], "species": ["Zn", "Zn", "Au", "Zn", "Au", "Zn", "Au", "Au", "Au", "Au", "Au", "Au", "Zn", "Zn", "Zn", "Zn", "Si", "Si", "Si", "Si", "Si", "Si", "Si", "C", "C", "C", "C", "C", "C", "C", "Si", "Si", "Si", "Si", "Si", "Si", "Si", "C", "C", "C", "C", "C", "C", "C", "Si", "Si", "Si", "Si", "Si", "Si", "Si", "C", "C", "C", "C", "C", "C", "C", "Si", "Si", "Si", "Si", "Si", "Si", "Si", "C", "C", "C", "C", "C", "C", "C", "Si", "Si", "Si", "Si", "Si", "Si", "Si", "C", "C", "C", "C", "C", "C", "C", "Si", "Si", "Si", "Si", "Si", "Si", "Si", "C", "C", "C", "C", "C", "C", "C", "Si", "Si", "Si", "Si", "Si", "Si", "Si", "C", "C", "C", "C", "C", "C", "C", "Si", "Si", "Si", "Si", "Si", "Si", "Si", "C", "C", "C", "C", "C", "C", "C", "Si", "Si", "Si", "Si", "Si", "Si", "Si", "C", "C", "C", "C", "C", "C", "C", "Zn", "Zn", "Zn", "Zn", "Au", "Au", "Au", "Au", "Au", "Au", "Zn", "Zn", "Zn", "Au", "Zn", "Au", "Zn", "Au", "Zn", "Au", "Zn", "Au", "Zn", "Au", "Zn", "Au", "Zn", "Au", "Zn", "Au", "Zn", "Au", "Zn", "Au", "Zn", "Au", "Zn", "Au", "Zn"], "cartesian_positions_angstrom": [[-1.173, 1.668, -15.115], [-2.135, 7.022, -15.108], [-4.695, 5.998, -15.128], [-5.558, 8.565, -14.973], [1.126, 3.101, -15.164], [0.673, 5.856, -15.053], [-1.586, 4.397, -15.149], [-3.141, 9.695, -14.895], [1.894, 4.519, -12.834], [0.233, 1.285, -12.837], [-3.374, 7.586, -12.801], [-0.391, 7.081, -12.822], [2.902, 1.953, -12.783], [-6.037, 6.944, -12.797], [-2.566, 5.13, -12.77], [-0.544, 3.763, -12.773], [1.565, 4.452, -10.423], [-1.559, 4.447, -10.407], [0.023, 1.737, -10.402], [-0.013, 7.104, -10.411], [-3.104, 7.127, -10.387], [3.078, 1.781, -10.384], [-6.149, 7.098, -10.385], [0.009, 3.543, -9.821], [-3.087, 3.552, -9.782], [-1.555, 6.224, -9.78], [3.085, 3.561, -9.756], [-4.611, 6.208, -9.759], [-3.076, 8.892, -9.745], [-6.138, 8.871, -9.747], [0.002, 3.549, -7.89], [-3.077, 3.553, -7.878], [3.081, 3.557, -7.866], [-1.544, 6.218, -7.873], [-4.612, 6.214, -7.864], [-3.074, 8.886, -7.856], [-6.146, 8.878, -7.858], [-0.001, 5.326, -7.27], [-1.536, 2.67, -7.259], [1.54, 2.667, -7.258], [-3.075, 5.325, -7.251], [-1.536, 7.992, -7.25], [-4.61, 7.99, -7.244], [4.617, 2.668, -7.243], [-4.614, 7.991, -5.346], [-3.075, 5.327, -5.35], [-1.537, 7.992, -5.349], [-1.537, 2.668, -5.354], [0.0, 5.327, -5.357], [0.0, 0.001, -5.346], [1.538, 2.667, -5.353], [1.54, 0.89, -4.726], [-4.614, 6.215, -4.725], [-3.076, 8.882, -4.725], [-3.077, 3.551, -4.73], [-1.537, 6.215, -4.729], [3.076, 3.555, -4.728], [0.0, 3.554, -4.729], [1.538, 0.888, -2.831], [-4.615, 6.217, -2.831], [-3.077, 8.882, -2.831], [-3.077, 3.553, -2.831], [-1.538, 6.217, -2.831], [3.077, 3.553, -2.831], [0.0, 3.553, -2.831], [0.0, 1.776, -2.204], [-6.153, 7.105, -2.204], [-4.615, 9.77, -2.204], [0.0, 7.105, -2.204], [-3.077, 7.105, -2.204], [1.538, 4.441, -2.204], [-1.538, 4.441, -2.204], [0.0, 1.776, -0.317], [-6.153, 7.105, -0.317], [-4.615, 9.77, -0.317], [0.0, 7.105, -0.317], [-3.077, 7.105, -0.317], [1.538, 4.441, -0.317], [-1.538, 4.441, -0.317], [-4.615, 7.993, 0.307], [-3.077, 5.329, 0.307], [-1.538, 7.993, 0.307], [-1.538, 2.664, 0.307], [0.0, 5.329, 0.307], [0.0, 0.0, 0.307], [1.538, 2.664, 0.307], [-4.615, 7.993, 2.2], [-3.077, 5.329, 2.2], [-1.538, 7.993, 2.2], [-1.538, 2.664, 2.2], [0.0, 5.329, 2.2], [0.0, 0.0, 2.2], [1.538, 2.664, 2.2], [0.0, 1.776, 2.831], [-6.153, 7.105, 2.831], [-4.615, 9.77, 2.831], [0.0, 7.105, 2.831], [-3.077, 7.105, 2.831], [1.538, 4.441, 2.831], [-1.538, 4.441, 2.831], [-0.001, 1.775, 4.726], [-6.154, 7.106, 4.726], [-4.615, 9.769, 4.727], [0.001, 7.104, 4.724], [-3.077, 7.106, 4.723], [1.538, 4.439, 4.727], [-1.539, 4.439, 4.725], [1.537, 0.889, 5.35], [-4.615, 6.217, 5.343], [-3.076, 8.882, 5.348], [-3.077, 3.551, 5.348], [-1.539, 6.216, 5.341], [3.076, 3.551, 5.35], [-0.001, 3.55, 5.348], [-1.538, 6.214, 7.234], [-4.614, 6.217, 7.237], [-3.079, 3.549, 7.245], [-0.004, 3.549, 7.246], [-3.075, 8.882, 7.245], [1.537, 0.891, 7.248], [3.076, 3.55, 7.25], [-0.006, 5.326, 7.853], [-3.077, 5.332, 7.853], [-1.533, 7.987, 7.851], [-4.615, 7.992, 7.851], [-1.543, 2.66, 7.866], [-7.69, 7.992, 7.868], [1.536, 2.669, 7.868], [-0.005, 5.318, 9.761], [-3.079, 5.325, 9.764], [-1.54, 7.986, 9.761], [-4.609, 8.005, 9.762], [-1.546, 2.666, 9.785], [-7.675, 7.984, 9.789], [1.529, 2.666, 9.788], [-3.093, 3.551, 10.33], [-4.616, 6.226, 10.326], [-1.542, 6.208, 10.348], [3.08, 3.545, 10.351], [-0.009, 3.554, 10.359], [-3.064, 8.87, 10.334], [1.551, 0.894, 10.352], [-3.402, 3.754, 12.26], [-0.251, 3.546, 12.322], [-2.97, 8.613, 12.295], [1.708, 1.11, 12.308], [3.478, 3.507, 12.47], [-4.776, 6.28, 12.478], [-1.554, 6.097, 12.533], [-4.373, 9.075, 14.41], [0.411, 2.223, 14.462], [-2.213, 3.882, 14.494], [0.141, 5.151, 14.492], [-6.609, 7.548, 14.442], [-3.302, 6.428, 14.68], [-1.011, 7.732, 14.815], [2.552, 3.83, 14.844], [1.035, 4.35, 16.932], [-1.178, 2.911, 16.916], [-0.281, 0.27, 16.705], [1.9, 1.774, 16.685], [-1.618, 5.652, 16.784], [-3.907, 4.375, 16.762], [-4.988, 7.113, 16.719], [-2.646, 8.296, 16.875], [0.523, 2.247, 18.999], [2.746, 3.749, 18.978], [-4.367, 9.077, 18.858], [-6.524, 7.499, 18.88], [-2.745, 3.721, 19.107], [-0.36, 4.893, 19.164], [-0.91, 7.558, 18.921], [-3.332, 6.419, 18.861], [-0.208, 0.265, 21.065], [2.037, 1.691, 21.179], [-4.98, 6.969, 21.028], [-2.67, 8.268, 20.902], [1.308, 4.357, 21.289], [-1.025, 2.999, 21.116], [-2.006, 5.6, 21.25], [-4.295, 4.257, 21.282]]}}, {"contact_face": "(111)", "contact_strains_percent": [3.6, 3.6], "area_angstrom2": 73.8, "formula": "C72Au26Si77Zn27", "electron_barrier_eV": 1.99, "hole_barrier_eV": 0.92, "interface_energy_J_per_m2": 1.58, "rough_electron_barrier_at_the_opposite_face_eV": 1.44, "k_mesh": [4, 4, 1], "largest_force_eV_per_angstrom": 0.08, "relaxation_settled": true, "thickest_mixed_layer_angstrom": 0.0, "contact_atoms": 53, "contact_atoms_over_3.6_angstrom_from_the_semiconductors": 33, "structure_from_the_learned_potential": {"lattice_angstrom": [[9.23, 0.0, 0.0], [4.615, 7.993, 0.0], [-6.168, -2.458, 33.706]], "species": ["Zn", "Zn", "Zn", "Zn", "Au", "Au", "Zn", "Au", "Au", "Zn", "Zn", "Au", "Au", "Si", "Si", "Si", "Si", "Si", "Si", "Si", "Si", "Si", "C", "C", "C", "C", "C", "C", "C", "C", "C", "Si", "Si", "Si", "Si", "Si", "Si", "Si", "Si", "Si", "C", "C", "C", "C", "C", "C", "C", "C", "C", "Si", "Si", "Si", "Si", "Si", "Si", "Si", "Si", "Si", "C", "C", "C", "C", "C", "C", "C", "C", "C", "Si", "Si", "Si", "Si", "Si", "Si", "Si", "Si", "Si", "C", "C", "C", "C", "C", "C", "C", "C", "C", "Si", "Si", "Si", "Si", "Si", "Si", "Si", "Si", "Si", "C", "C", "C", "C", "C", "C", "C", "C", "C", "Si", "Si", "Si", "Si", "Si", "Si", "Si", "Si", "Si", "C", "C", "C", "C", "C", "C", "C", "C", "C", "Si", "Si", "Si", "Si", "Si", "Si", "Si", "Si", "Si", "C", "C", "C", "C", "C", "C", "C", "C", "C", "Si", "Si", "Si", "Si", "Si", "Si", "Si", "Si", "Si", "C", "C", "C", "C", "C", "C", "C", "C", "C", "Si", "Si", "Si", "Si", "Si", "Zn", "Zn", "Zn", "Zn", "Au", "Au", "Au", "Au", "Au", "Zn", "Zn", "Zn", "Au", "Au", "Au", "Zn", "Zn", "Zn", "Zn", "Zn", "Au", "Au", "Au", "Au", "Zn", "Zn", "Zn", "Zn", "Au", "Au", "Au", "Au", "Zn", "Zn", "Zn", "Zn", "Au", "Au", "Au", "Au"], "cartesian_positions_angstrom": [[4.638, 0.908, -14.857], [10.024, 0.741, -14.605], [6.323, 4.713, -14.602], [11.092, 5.826, -14.224], [4.358, 4.631, -12.84], [6.23, 6.914, -12.864], [12.784, 7.338, -12.766], [9.279, 7.253, -12.836], [8.678, 1.966, -12.813], [6.033, 1.626, -12.788], [2.996, 1.379, -12.768], [10.923, 3.775, -12.719], [8.157, 4.701, -12.792], [4.603, 4.442, -10.426], [6.16, 7.105, -10.418], [12.317, 7.121, -10.407], [9.248, 7.135, -10.407], [3.074, 1.768, -10.391], [10.777, 4.408, -10.376], [9.187, 1.779, -10.394], [6.14, 1.779, -10.396], [7.719, 4.46, -10.398], [10.778, 6.205, -9.797], [4.623, 6.218, -9.772], [6.162, 3.574, -9.8], [1.51, 0.892, -9.783], [7.705, 6.236, -9.77], [3.088, 3.543, -9.743], [7.672, 0.89, -9.734], [4.611, 0.896, -9.732], [9.23, 3.55, -9.737], [4.619, 6.219, -7.879], [10.77, 6.216, -7.884], [1.528, 0.89, -7.88], [6.157, 3.562, -7.888], [7.696, 6.227, -7.875], [3.084, 3.552, -7.862], [4.614, 0.891, -7.863], [7.686, 0.89, -7.861], [9.229, 3.553, -7.855], [6.159, 5.334, -7.255], [3.078, 5.333, -7.255], [3.068, 0.007, -7.25], [13.842, 7.992, -7.248], [10.766, 7.988, -7.247], [9.232, 5.333, -7.252], [4.625, 2.67, -7.249], [1.541, 2.664, -7.248], [7.686, 2.67, -7.248], [-0.0, -0.001, -5.35], [1.541, 2.664, -5.351], [3.077, 5.331, -5.354], [3.074, 0.004, -5.353], [4.621, 2.666, -5.351], [6.157, 5.331, -5.354], [6.154, -0.001, -5.351], [7.689, 2.668, -5.351], [9.232, 5.331, -5.353], [7.692, 0.89, -4.721], [9.23, 3.553, -4.722], [10.768, 6.217, -4.72], [1.536, 0.89, -4.719], [3.08, 3.554, -4.723], [4.616, 6.216, -4.722], [4.615, 0.888, -4.721], [6.154, 3.556, -4.719], [7.694, 6.22, -4.722], [7.692, 0.888, -2.831], [9.23, 3.553, -2.831], [10.768, 6.217, -2.831], [1.538, 0.888, -2.831], [3.077, 3.553, -2.831], [4.615, 6.217, -2.831], [4.615, 0.888, -2.831], [6.153, 3.553, -2.831], [7.692, 6.217, -2.831], [6.153, 1.776, -2.204], [7.692, 4.441, -2.204], [9.23, 7.105, -2.204], [9.23, 1.776, -2.204], [10.768, 4.441, -2.204], [12.307, 7.105, -2.204], [3.077, 1.776, -2.204], [4.615, 4.441, -2.204], [6.153, 7.105, -2.204], [6.153, 1.776, -0.317], [7.692, 4.441, -0.317], [9.23, 7.105, -0.317], [9.23, 1.776, -0.317], [10.768, 4.441, -0.317], [12.307, 7.105, -0.317], [3.077, 1.776, -0.317], [4.615, 4.441, -0.317], [6.153, 7.105, -0.317], [0.0, 0.0, 0.307], [1.538, 2.664, 0.307], [3.077, 5.329, 0.307], [3.077, 0.0, 0.307], [4.615, 2.664, 0.307], [6.153, 5.329, 0.307], [6.153, 0.0, 0.307], [7.692, 2.664, 0.307], [9.23, 5.329, 0.307], [0.0, 0.0, 2.2], [1.538, 2.664, 2.2], [3.077, 5.329, 2.2], [3.077, 0.0, 2.2], [4.615, 2.664, 2.2], [6.153, 5.329, 2.2], [6.153, 0.0, 2.2], [7.692, 2.664, 2.2], [9.23, 5.329, 2.2], [6.153, 1.776, 2.831], [7.692, 4.441, 2.831], [9.23, 7.105, 2.831], [9.23, 1.776, 2.831], [10.768, 4.441, 2.831], [12.307, 7.105, 2.831], [3.077, 1.776, 2.831], [4.615, 4.441, 2.831], [6.153, 7.105, 2.831], [6.151, 1.775, 4.735], [7.693, 4.433, 4.735], [9.237, 7.106, 4.734], [9.22, 1.776, 4.725], [10.761, 4.443, 4.728], [12.298, 7.107, 4.722], [3.08, 1.772, 4.72], [4.621, 4.435, 4.718], [6.159, 7.1, 4.712], [7.683, 0.888, 5.342], [9.233, 3.545, 5.372], [10.772, 6.214, 5.373], [1.541, 0.887, 5.318], [3.076, 3.55, 5.333], [4.616, 6.212, 5.31], [4.608, 0.893, 5.373], [6.147, 3.551, 5.373], [7.696, 6.215, 5.346], [4.623, 6.244, 7.184], [1.507, 0.87, 7.199], [3.07, 3.552, 7.214], [7.726, 6.192, 7.244], [7.68, 0.891, 7.256], [4.629, 0.878, 7.293], [6.168, 3.544, 7.294], [9.216, 3.544, 7.3], [10.767, 6.224, 7.296], [9.216, 0.003, 7.779], [6.158, 5.344, 7.838], [7.672, 7.983, 7.841], [3.109, 5.328, 7.844], [6.156, 0.0, 7.864], [9.246, 5.315, 7.873], [1.544, 2.636, 7.868], [7.688, 2.653, 7.88], [4.599, 2.676, 7.889], [5.986, 5.772, 9.667], [3.597, 5.252, 9.674], [7.229, 7.877, 9.671], [1.91, 2.331, 9.709], [4.185, 2.892, 9.723], [13.775, 7.922, 9.793], [6.217, 0.045, 9.859], [7.712, 2.56, 9.891], [9.289, 5.27, 9.878], [8.81, 7.377, 11.441], [7.199, 4.672, 11.447], [11.387, 5.971, 11.45], [5.588, 2.047, 11.477], [9.782, 3.183, 11.497], [8.037, 0.559, 11.907], [4.616, 4.464, 12.034], [1.776, 0.715, 11.888], [5.295, 6.726, 13.222], [3.024, 2.67, 13.179], [7.598, 2.712, 13.451], [9.991, 6.588, 13.642], [9.876, 1.404, 14.061], [12.272, 5.332, 13.894], [5.256, 1.624, 14.178], [7.65, 5.36, 14.041], [5.368, 4.285, 14.828], [3.148, -0.044, 14.23], [9.958, 4.07, 14.55], [7.459, 0.067, 14.493], [7.693, 3.248, 15.999], [9.633, 7.766, 16.114], [3.076, 3.192, 15.782], [5.11, 7.284, 15.845], [11.705, 6.004, 16.391], [10.152, 1.899, 16.607], [7.442, 6.356, 16.679], [5.326, 2.326, 16.934], [5.056, 5.098, 17.413], [3.138, 1.059, 18.278], [9.574, 4.714, 17.191], [7.758, 0.764, 17.213], [10.275, 8.102, 18.635], [7.327, 3.936, 18.514], [5.451, 7.668, 18.537], [2.548, 3.692, 18.319]]}, "structure_relaxed_in_r2scan": {"lattice_angstrom": [[9.23, 0.0, 0.0], [4.615, 7.993, 0.0], [-6.189, -2.298, 33.693]], "species": ["Zn", "Zn", "Zn", "Zn", "Au", "Au", "Zn", "Au", "Au", "Zn", "Zn", "Au", "Au", "Si", "Si", "Si", "Si", "Si", "Si", "Si", "Si", "Si", "C", "C", "C", "C", "C", "C", "C", "C", "C", "Si", "Si", "Si", "Si", "Si", "Si", "Si", "Si", "Si", "C", "C", "C", "C", "C", "C", "C", "C", "C", "Si", "Si", "Si", "Si", "Si", "Si", "Si", "Si", "Si", "C", "C", "C", "C", "C", "C", "C", "C", "C", "Si", "Si", "Si", "Si", "Si", "Si", "Si", "Si", "Si", "C", "C", "C", "C", "C", "C", "C", "C", "C", "Si", "Si", "Si", "Si", "Si", "Si", "Si", "Si", "Si", "C", "C", "C", "C", "C", "C", "C", "C", "C", "Si", "Si", "Si", "Si", "Si", "Si", "Si", "Si", "Si", "C", "C", "C", "C", "C", "C", "C", "C", "C", "Si", "Si", "Si", "Si", "Si", "Si", "Si", "Si", "Si", "C", "C", "C", "C", "C", "C", "C", "C", "C", "Si", "Si", "Si", "Si", "Si", "Si", "Si", "Si", "Si", "C", "C", "C", "C", "C", "C", "C", "C", "C", "Si", "Si", "Si", "Si", "Si", "Zn", "Zn", "Zn", "Zn", "Au", "Au", "Au", "Au", "Au", "Zn", "Zn", "Zn", "Au", "Au", "Au", "Zn", "Zn", "Zn", "Zn", "Zn", "Au", "Au", "Au", "Au", "Zn", "Zn", "Zn", "Zn", "Au", "Au", "Au", "Au", "Zn", "Zn", "Zn", "Zn", "Au", "Au", "Au", "Au"], "cartesian_positions_angstrom": [[4.648, 0.837, -14.938], [9.823, 0.716, -14.679], [6.35, 4.593, -14.542], [11.126, 5.763, -14.17], [4.361, 4.622, -12.802], [6.236, 6.911, -12.852], [12.823, 7.341, -12.761], [9.289, 7.247, -12.82], [8.672, 1.96, -12.769], [6.041, 1.589, -12.777], [2.947, 1.318, -12.754], [10.934, 3.701, -12.687], [8.218, 4.725, -12.781], [4.611, 4.442, -10.413], [6.158, 7.122, -10.411], [12.322, 7.126, -10.408], [9.247, 7.146, -10.402], [3.067, 1.77, -10.39], [10.78, 4.412, -10.376], [9.185, 1.787, -10.387], [6.141, 1.78, -10.396], [7.727, 4.469, -10.4], [10.78, 6.209, -9.817], [4.628, 6.22, -9.77], [6.174, 3.579, -9.813], [1.506, 0.897, -9.779], [7.701, 6.246, -9.774], [3.093, 3.547, -9.743], [7.671, 0.891, -9.732], [4.61, 0.903, -9.733], [9.233, 3.56, -9.736], [4.62, 6.223, -7.875], [10.774, 6.218, -7.889], [1.524, 0.893, -7.876], [6.162, 3.566, -7.889], [7.693, 6.233, -7.874], [3.086, 3.553, -7.86], [4.613, 0.897, -7.861], [7.683, 0.89, -7.858], [9.231, 3.559, -7.854], [6.159, 5.336, -7.254], [3.079, 5.333, -7.255], [3.068, 0.012, -7.248], [13.839, 7.996, -7.243], [10.762, 7.989, -7.246], [9.232, 5.34, -7.253], [4.628, 2.674, -7.248], [1.541, 2.668, -7.245], [7.689, 2.671, -7.246], [-0.002, 0.002, -5.35], [1.539, 2.666, -5.349], [3.077, 5.333, -5.354], [3.072, 0.004, -5.352], [4.62, 2.67, -5.351], [6.155, 5.332, -5.354], [6.151, -0.002, -5.351], [7.689, 2.669, -5.35], [9.231, 5.335, -5.353], [7.689, 0.891, -4.723], [9.23, 3.556, -4.724], [10.77, 6.218, -4.721], [1.536, 0.89, -4.72], [3.078, 3.555, -4.724], [4.616, 6.218, -4.723], [4.614, 0.891, -4.724], [6.154, 3.558, -4.72], [7.692, 6.221, -4.723], [7.692, 0.888, -2.831], [9.23, 3.553, -2.831], [10.768, 6.217, -2.831], [1.538, 0.888, -2.831], [3.077, 3.553, -2.831], [4.615, 6.217, -2.831], [4.615, 0.888, -2.831], [6.153, 3.553, -2.831], [7.692, 6.217, -2.831], [6.153, 1.776, -2.204], [7.692, 4.441, -2.204], [9.23, 7.105, -2.204], [9.23, 1.776, -2.204], [10.768, 4.441, -2.204], [12.307, 7.105, -2.204], [3.077, 1.776, -2.204], [4.615, 4.441, -2.204], [6.153, 7.105, -2.204], [6.153, 1.776, -0.317], [7.692, 4.441, -0.317], [9.23, 7.105, -0.317], [9.23, 1.776, -0.317], [10.768, 4.441, -0.317], [12.307, 7.105, -0.317], [3.077, 1.776, -0.317], [4.615, 4.441, -0.317], [6.153, 7.105, -0.317], [0.0, 0.0, 0.307], [1.538, 2.664, 0.307], [3.077, 5.329, 0.307], [3.077, 0.0, 0.307], [4.615, 2.664, 0.307], [6.153, 5.329, 0.307], [6.153, 0.0, 0.307], [7.692, 2.664, 0.307], [9.23, 5.329, 0.307], [0.0, 0.0, 2.2], [1.538, 2.664, 2.2], [3.077, 5.329, 2.2], [3.077, 0.0, 2.2], [4.615, 2.664, 2.2], [6.153, 5.329, 2.2], [6.153, 0.0, 2.2], [7.692, 2.664, 2.2], [9.23, 5.329, 2.2], [6.153, 1.776, 2.831], [7.692, 4.441, 2.831], [9.23, 7.105, 2.831], [9.23, 1.776, 2.831], [10.768, 4.441, 2.831], [12.307, 7.105, 2.831], [3.077, 1.776, 2.831], [4.615, 4.441, 2.831], [6.153, 7.105, 2.831], [6.151, 1.776, 4.73], [7.699, 4.428, 4.732], [9.242, 7.103, 4.73], [9.222, 1.774, 4.719], [10.763, 4.441, 4.726], [12.303, 7.109, 4.717], [3.083, 1.768, 4.714], [4.623, 4.435, 4.715], [6.166, 7.099, 4.707], [7.684, 0.89, 5.34], [9.238, 3.539, 5.369], [10.78, 6.212, 5.362], [1.542, 0.884, 5.315], [3.078, 3.546, 5.331], [4.623, 6.214, 5.305], [4.61, 0.888, 5.373], [6.151, 3.551, 5.373], [7.703, 6.21, 5.342], [4.623, 6.239, 7.168], [1.51, 0.87, 7.184], [3.079, 3.55, 7.2], [7.732, 6.188, 7.234], [7.673, 0.89, 7.247], [4.626, 0.874, 7.284], [6.168, 3.548, 7.289], [9.222, 3.544, 7.288], [10.771, 6.222, 7.279], [9.211, 0.003, 7.771], [6.16, 5.348, 7.833], [7.667, 7.977, 7.84], [3.117, 5.323, 7.833], [6.155, -0.004, 7.856], [9.254, 5.314, 7.864], [1.553, 2.632, 7.86], [7.691, 2.652, 7.877], [4.604, 2.671, 7.882], [5.971, 5.768, 9.659], [3.591, 5.222, 9.659], [7.248, 7.884, 9.667], [1.906, 2.342, 9.698], [4.192, 2.878, 9.714], [13.824, 7.934, 9.787], [6.219, 0.033, 9.843], [7.746, 2.534, 9.881], [9.359, 5.231, 9.857], [8.804, 7.344, 11.431], [7.227, 4.663, 11.391], [11.421, 5.994, 11.457], [5.606, 2.037, 11.474], [9.771, 3.159, 11.501], [8.0, 0.483, 11.945], [4.657, 4.452, 12.08], [1.732, 0.703, 11.865], [5.24, 6.757, 13.229], [2.979, 2.66, 13.192], [7.616, 2.696, 13.398], [10.027, 6.579, 13.636], [9.919, 1.403, 14.108], [12.285, 5.363, 13.894], [5.247, 1.69, 14.206], [7.651, 5.335, 13.974], [5.351, 4.34, 14.873], [3.172, -0.09, 14.128], [9.956, 4.059, 14.565], [7.44, 0.153, 14.625], [7.662, 3.27, 15.96], [9.535, 7.78, 16.101], [3.078, 3.205, 15.805], [5.096, 7.31, 15.877], [11.553, 5.991, 16.332], [10.138, 1.945, 16.647], [7.398, 6.208, 16.541], [5.328, 2.325, 16.965], [5.01, 5.134, 17.439], [3.096, 1.159, 18.276], [9.549, 4.699, 17.288], [7.729, 0.884, 17.303], [10.197, 8.074, 18.628], [7.318, 3.936, 18.518], [5.462, 7.685, 18.539], [2.61, 3.815, 18.326]]}}, {"contact_face": "(111)", "contact_strains_percent": [5.5, 5.5], "area_angstrom2": 57.4, "formula": "C63Au19Si63Zn21", "electron_barrier_eV": 2.65, "hole_barrier_eV": 0.26, "interface_energy_J_per_m2": 1.5, "rough_electron_barrier_at_the_opposite_face_eV": 1.16, "k_mesh": [4, 4, 1], "largest_force_eV_per_angstrom": 0.093, "relaxation_settled": true, "thickest_mixed_layer_angstrom": 0.0, "contact_atoms": 40, "contact_atoms_over_3.6_angstrom_from_the_semiconductors": 25, "structure_from_the_learned_potential": {"lattice_angstrom": [[6.153, 5.329, 0.0], [-7.692, 2.664, 0.0], [1.959, 0.642, 34.597]], "species": ["Zn", "Zn", "Zn", "Zn", "Zn", "Zn", "Au", "Au", "Au", "Au", "Au", "Si", "Si", "Si", "Si", "Si", "Si", "Si", "C", "C", "C", "C", "C", "C", "C", "Si", "Si", "Si", "Si", "Si", "Si", "Si", "C", "C", "C", "C", "C", "C", "C", "Si", "Si", "Si", "Si", "Si", "Si", "Si", "C", "C", "C", "C", "C", "C", "C", "Si", "Si", "Si", "Si", "Si", "Si", "Si", "C", "C", "C", "C", "C", "C", "C", "Si", "Si", "Si", "Si", "Si", "Si", "Si", "C", "C", "C", "C", "C", "C", "C", "Si", "Si", "Si", "Si", "Si", "Si", "Si", "C", "C", "C", "C", "C", "C", "C", "Si", "Si", "Si", "Si", "Si", "Si", "Si", "C", "C", "C", "C", "C", "C", "C", "Si", "Si", "Si", "Si", "Si", "Si", "Si", "C", "C", "C", "C", "C", "C", "C", "Si", "Si", "Si", "Si", "Si", "Si", "Si", "C", "C", "C", "C", "C", "C", "C", "Zn", "Zn", "Zn", "Zn", "Zn", "Au", "Au", "Zn", "Au", "Au", "Au", "Zn", "Zn", "Zn", "Au", "Au", "Au", "Zn", "Zn", "Zn", "Au", "Au", "Au", "Zn", "Zn", "Zn", "Au", "Au", "Au"], "cartesian_positions_angstrom": [[2.451, 3.174, -15.072], [-1.762, 2.27, -14.737], [-0.097, 5.509, -14.849], [-2.84, 6.133, -13.007], [-4.035, 1.904, -12.909], [0.247, 2.018, -12.763], [-1.391, 4.124, -12.811], [1.525, 4.423, -12.866], [-0.447, 7.388, -12.887], [-4.736, 4.408, -12.89], [4.14, 5.786, -12.577], [-1.523, 4.418, -10.407], [-0.023, 7.121, -10.434], [1.517, 4.423, -10.418], [4.597, 4.484, -10.383], [-4.616, 4.436, -10.432], [-3.058, 1.747, -10.403], [0.012, 1.787, -10.341], [-1.552, 6.219, -9.8], [1.523, 6.214, -9.802], [3.076, 3.556, -9.785], [-3.076, 3.54, -9.794], [0.003, 3.56, -9.72], [-6.142, 3.55, -9.748], [-1.526, 0.906, -9.688], [-1.542, 6.222, -7.884], [1.534, 6.22, -7.887], [3.076, 3.554, -7.882], [-3.075, 3.548, -7.884], [0.002, 3.556, -7.851], [-6.147, 3.55, -7.864], [-1.537, 0.894, -7.825], [-3.078, 5.328, -7.265], [-0.003, 5.338, -7.255], [3.067, 5.327, -7.252], [-4.609, 2.662, -7.255], [1.543, 2.664, -7.248], [-1.533, 7.99, -7.244], [-1.541, 2.675, -7.235], [-4.611, 2.662, -5.353], [-3.076, 5.329, -5.358], [-1.539, 2.669, -5.343], [0.0, 5.334, -5.353], [0.003, -0.003, -5.347], [1.541, 2.665, -5.35], [3.072, 5.327, -5.351], [-6.151, 3.552, -4.722], [3.078, 3.552, -4.722], [-3.078, 3.555, -4.721], [-1.54, 6.215, -4.722], [-1.54, 0.887, -4.722], [0.002, 3.556, -4.722], [1.538, 6.217, -4.721], [-6.153, 3.553, -2.831], [3.077, 3.553, -2.831], [-3.077, 3.553, -2.831], [-1.538, 6.217, -2.831], [-1.538, 0.888, -2.831], [-0.0, 3.553, -2.831], [1.538, 6.217, -2.831], [-0.0, 1.776, -2.204], [1.538, 4.441, -2.204], [-4.615, 4.441, -2.204], [4.615, 4.441, -2.204], [-3.077, 1.776, -2.204], [-1.538, 4.441, -2.204], [0.0, 7.105, -2.204], [-0.0, 1.776, -0.317], [1.538, 4.441, -0.317], [-4.615, 4.441, -0.317], [4.615, 4.441, -0.317], [-3.077, 1.776, -0.317], [-1.538, 4.441, -0.317], [0.0, 7.105, -0.317], [-4.615, 2.664, 0.307], [-3.077, 5.329, 0.307], [-1.538, 2.664, 0.307], [0.0, 5.329, 0.307], [0.0, 0.0, 0.307], [1.538, 2.664, 0.307], [3.077, 5.329, 0.307], [-4.615, 2.664, 2.2], [-3.077, 5.329, 2.2], [-1.538, 2.664, 2.2], [0.0, 5.329, 2.2], [0.0, 0.0, 2.2], [1.538, 2.664, 2.2], [3.077, 5.329, 2.2], [-0.0, 1.776, 2.831], [1.538, 4.441, 2.831], [-4.615, 4.441, 2.831], [4.615, 4.441, 2.831], [-3.077, 1.776, 2.831], [-1.538, 4.441, 2.831], [0.0, 7.105, 2.831], [0.001, 1.777, 4.729], [1.54, 4.441, 4.729], [-4.616, 4.44, 4.729], [4.614, 4.44, 4.73], [-3.076, 1.776, 4.728], [-1.537, 4.441, 4.73], [-0.0, 7.105, 4.73], [-6.154, 3.552, 5.348], [3.075, 3.55, 5.349], [-3.077, 3.552, 5.346], [-1.54, 6.217, 5.347], [-1.537, 0.888, 5.345], [0.003, 3.552, 5.349], [1.539, 6.217, 5.346], [1.54, 6.216, 7.252], [-1.537, 6.219, 7.254], [3.076, 3.549, 7.259], [-6.154, 3.555, 7.257], [-3.076, 3.553, 7.254], [0.006, 3.549, 7.257], [-1.537, 0.885, 7.252], [-1.535, 2.662, 7.849], [-3.075, 5.328, 7.857], [3.078, 5.324, 7.856], [0.002, 5.326, 7.856], [-4.618, 2.664, 7.857], [-7.69, 2.668, 7.86], [1.54, 2.661, 7.881], [-1.537, 2.656, 9.764], [0.002, 5.33, 9.779], [3.082, 5.318, 9.777], [-3.077, 5.321, 9.781], [-4.621, 2.664, 9.782], [-1.538, 7.998, 9.791], [1.536, 2.654, 9.824], [-1.543, 0.888, 10.342], [-3.074, 3.543, 10.324], [-0.007, 3.551, 10.359], [-1.542, 6.215, 10.335], [1.548, 6.215, 10.339], [3.08, 3.543, 10.366], [-6.153, 3.545, 10.396], [-0.209, 3.86, 12.295], [-1.65, 0.86, 12.323], [-3.077, 3.341, 12.272], [3.236, 3.446, 12.332], [-6.182, 3.383, 12.415], [-1.537, 6.386, 12.502], [1.656, 6.144, 12.495], [-1.722, 2.967, 14.406], [-4.365, 4.27, 14.229], [-0.347, 0.595, 14.439], [0.052, 5.066, 14.556], [-2.413, 5.992, 14.858], [1.099, 2.74, 14.798], [-4.345, 1.766, 14.899], [-1.615, 4.265, 16.75], [-6.06, 3.427, 16.568], [3.031, 4.687, 14.602], [-0.92, 1.735, 16.83], [0.436, 6.119, 17.003], [-4.113, 5.207, 16.917], [-2.132, 7.1, 17.23], [1.11, 3.539, 17.437], [-3.614, 2.351, 17.381], [-2.53, 3.702, 19.325], [-6.921, 2.82, 19.23], [3.088, 5.184, 17.282], [-1.735, 1.129, 19.341], [-0.611, 5.461, 19.298], [-5.037, 4.515, 19.387]]}, "structure_relaxed_in_r2scan": {"lattice_angstrom": [[6.153, 5.329, 0.0], [-7.692, 2.664, 0.0], [1.902, 0.545, 34.683]], "species": ["Zn", "Zn", "Zn", "Zn", "Zn", "Zn", "Au", "Au", "Au", "Au", "Au", "Si", "Si", "Si", "Si", "Si", "Si", "Si", "C", "C", "C", "C", "C", "C", "C", "Si", "Si", "Si", "Si", "Si", "Si", "Si", "C", "C", "C", "C", "C", "C", "C", "Si", "Si", "Si", "Si", "Si", "Si", "Si", "C", "C", "C", "C", "C", "C", "C", "Si", "Si", "Si", "Si", "Si", "Si", "Si", "C", "C", "C", "C", "C", "C", "C", "Si", "Si", "Si", "Si", "Si", "Si", "Si", "C", "C", "C", "C", "C", "C", "C", "Si", "Si", "Si", "Si", "Si", "Si", "Si", "C", "C", "C", "C", "C", "C", "C", "Si", "Si", "Si", "Si", "Si", "Si", "Si", "C", "C", "C", "C", "C", "C", "C", "Si", "Si", "Si", "Si", "Si", "Si", "Si", "C", "C", "C", "C", "C", "C", "C", "Si", "Si", "Si", "Si", "Si", "Si", "Si", "C", "C", "C", "C", "C", "C", "C", "Zn", "Zn", "Zn", "Zn", "Zn", "Au", "Au", "Zn", "Au", "Au", "Au", "Zn", "Zn", "Zn", "Au", "Au", "Au", "Zn", "Zn", "Zn", "Au", "Au", "Au", "Zn", "Zn", "Zn", "Au", "Au", "Au"], "cartesian_positions_angstrom": [[2.558, 3.23, -15.058], [-1.708, 2.324, -14.834], [-0.058, 5.537, -14.763], [-2.846, 6.11, -12.907], [-4.036, 1.922, -12.885], [0.212, 2.028, -12.748], [-1.398, 4.101, -12.82], [1.551, 4.414, -12.861], [-0.478, 7.432, -12.831], [-4.764, 4.4, -12.866], [4.114, 5.784, -12.595], [-1.534, 4.402, -10.414], [-0.023, 7.113, -10.412], [1.518, 4.419, -10.428], [4.59, 4.466, -10.375], [-4.613, 4.433, -10.423], [-3.074, 1.749, -10.394], [0.017, 1.78, -10.354], [-1.554, 6.205, -9.806], [1.518, 6.207, -9.806], [3.068, 3.55, -9.786], [-3.079, 3.535, -9.791], [0.001, 3.553, -9.737], [-6.139, 3.543, -9.752], [-1.528, 0.898, -9.718], [-1.544, 6.213, -7.882], [1.53, 6.215, -7.885], [3.072, 3.55, -7.881], [-3.077, 3.543, -7.88], [0.001, 3.552, -7.859], [-6.147, 3.546, -7.863], [-1.536, 0.892, -7.837], [-3.08, 5.324, -7.265], [-0.005, 5.332, -7.257], [3.07, 5.326, -7.258], [-4.612, 2.657, -7.253], [1.54, 2.661, -7.25], [-1.536, 7.986, -7.25], [-1.54, 2.668, -7.241], [-4.613, 2.661, -5.351], [-3.078, 5.327, -5.356], [-1.54, 2.666, -5.345], [-0.002, 5.331, -5.352], [0.001, -0.004, -5.349], [1.54, 2.662, -5.35], [3.072, 5.327, -5.353], [-6.153, 3.55, -4.727], [3.078, 3.552, -4.729], [-3.078, 3.553, -4.726], [-1.54, 6.215, -4.727], [-1.54, 0.886, -4.729], [0.001, 3.553, -4.728], [1.538, 6.216, -4.727], [-6.153, 3.553, -2.831], [3.077, 3.553, -2.831], [-3.077, 3.553, -2.831], [-1.538, 6.217, -2.831], [-1.538, 0.888, -2.831], [0.0, 3.553, -2.831], [1.538, 6.217, -2.831], [0.0, 1.776, -2.204], [1.538, 4.441, -2.204], [-4.615, 4.441, -2.204], [4.615, 4.441, -2.204], [-3.077, 1.776, -2.204], [-1.538, 4.441, -2.204], [0.0, 7.105, -2.204], [0.0, 1.776, -0.317], [1.538, 4.441, -0.317], [-4.615, 4.441, -0.317], [4.615, 4.441, -0.317], [-3.077, 1.776, -0.317], [-1.538, 4.441, -0.317], [0.0, 7.105, -0.317], [-4.615, 2.664, 0.307], [-3.077, 5.329, 0.307], [-1.538, 2.664, 0.307], [0.0, 5.329, 0.307], [0.0, 0.0, 0.307], [1.538, 2.664, 0.307], [3.077, 5.329, 0.307], [-4.615, 2.664, 2.2], [-3.077, 5.329, 2.2], [-1.538, 2.664, 2.2], [0.0, 5.329, 2.2], [0.0, 0.0, 2.2], [1.538, 2.664, 2.2], [3.077, 5.329, 2.2], [0.0, 1.776, 2.831], [1.538, 4.441, 2.831], [-4.615, 4.441, 2.831], [4.615, 4.441, 2.831], [-3.077, 1.776, 2.831], [-1.538, 4.441, 2.831], [0.0, 7.105, 2.831], [0.0, 1.774, 4.724], [1.54, 4.438, 4.724], [-4.615, 4.439, 4.724], [4.615, 4.438, 4.724], [-3.076, 1.774, 4.723], [-1.537, 4.439, 4.726], [0.001, 7.106, 4.725], [-6.153, 3.553, 5.347], [3.076, 3.549, 5.346], [-3.076, 3.55, 5.343], [-1.537, 6.216, 5.345], [-1.538, 0.885, 5.343], [0.003, 3.55, 5.347], [1.539, 6.215, 5.343], [1.54, 6.213, 7.237], [-1.537, 6.216, 7.24], [3.075, 3.545, 7.243], [-6.155, 3.553, 7.243], [-3.076, 3.547, 7.237], [0.005, 3.546, 7.244], [-1.536, 0.882, 7.236], [-1.535, 2.658, 7.844], [-3.074, 5.323, 7.848], [3.077, 5.321, 7.851], [0.002, 5.327, 7.851], [-4.619, 2.661, 7.852], [-7.69, 2.664, 7.858], [1.539, 2.658, 7.879], [-1.536, 2.655, 9.748], [-0.0, 5.322, 9.76], [3.082, 5.316, 9.759], [-3.071, 5.315, 9.755], [-4.62, 2.661, 9.762], [-1.537, 7.99, 9.772], [1.536, 2.654, 9.812], [-1.543, 0.884, 10.33], [-3.072, 3.539, 10.311], [-0.008, 3.549, 10.349], [-1.541, 6.208, 10.324], [1.547, 6.211, 10.324], [3.086, 3.538, 10.349], [-6.152, 3.54, 10.387], [-0.236, 3.863, 12.271], [-1.661, 0.828, 12.302], [-3.095, 3.287, 12.251], [3.332, 3.411, 12.297], [-6.188, 3.363, 12.395], [-1.534, 6.401, 12.476], [1.671, 6.151, 12.463], [-1.68, 3.016, 14.396], [-4.311, 4.247, 14.231], [-0.342, 0.631, 14.411], [0.043, 5.101, 14.53], [-2.396, 6.079, 14.875], [1.109, 2.738, 14.736], [-4.328, 1.74, 14.885], [-1.62, 4.302, 16.784], [-6.093, 3.461, 16.611], [3.005, 4.642, 14.522], [-0.936, 1.735, 16.866], [0.437, 6.141, 17.028], [-4.12, 5.242, 17.005], [-2.154, 7.119, 17.311], [1.103, 3.575, 17.356], [-3.615, 2.394, 17.315], [-2.532, 3.716, 19.346], [-6.98, 2.833, 19.424], [3.072, 5.239, 17.301], [-1.825, 1.134, 19.427], [-0.592, 5.494, 19.376], [-5.05, 4.5, 19.487]]}}], "notes_on_the_results": {"notes": ["in cell 2 part of the thin contact has sheared or left its crystal's sites, and the interface energy includes what that gained", "at hole barriers under 0.48 eV the Fermi level is inside r²SCAN's own valence band, whose holes may hold the barrier up", "the search could add or remove atoms at the chemical potentials given, as if from a reservoir, and the interface energy includes what that gained; had the two crystals been their only source, with pure elements left over, the same cells would give 1.68 J/m², or less if those elements reacted in turn", "in cell 3 the thin contact has sheared, changed its structure or lost its order, as most atoms in its middle have left its crystal's sites, and the interface energy includes what that gained"]}, "run_times": ["structure search with the learned potential PET-MAD, 3 runs (169 to 202 atoms): 694 to 1,164 s each on 16 vCPUs (AMD EPYC).", "r²SCAN relaxation in our DFT code, 2 runs (181 to 202 atoms): 304 to 758 s each on 16 vCPUs (Intel Xeon).", "r²SCAN single point in our DFT code (181 atoms): 1,211 s on 16 vCPUs (AMD EPYC).", "r²SCAN single point in our DFT code (202 atoms): 228 s on 16 vCPUs (AMD EPYC).", "structure search with the learned potential PET-MAD, 2 runs (166 to 205 atoms): 844 to 1,275 s each on 16 vCPUs (AMD EPYC, Intel Xeon).", "r²SCAN relaxation of a contact's cell in our DFT code (166 atoms): 68 s on 16 vCPUs (AMD EPYC).", "r²SCAN single point of a contact's cell in our DFT code (166 atoms): 100 s on 16 vCPUs (Intel Xeon).", "r²SCAN single point of the bulk semiconductor in our DFT code (12 atoms): 5 s on 16 vCPUs (AMD EPYC).", "r²SCAN single points of the bulk references in our DFT code, 4 runs (1 to 12 atoms): 4 to 8 s each on 8 vCPUs (AMD EPYC, Intel Xeon).", "r²SCAN single points of the bulk references in our DFT code, 2 runs (2 atoms): 4 s each on 16 vCPUs (AMD EPYC)."]}